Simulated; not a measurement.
{"formula": "CrTaO5", "space_group": "Pnma", "property": "orbital make-up of the electronic states", "method": {"name": "r²SCAN+U (U = 1 eV on Cr), with Löwdin's projections of the states", "program": "our DFT code", "known_error": "In our tests on eleven compounds of Cr to Ni, VASP's U, which acts on other orbitals than our DFT code's, gave the d states 1 to 9 points more of the valence edge, in one made the lowest empty state another band's, and moved the d states' centre up by up to 0.4 eV and the anion's p down by up to 0.6 in the five where those were compared, while another choice of orbitals often changes a share by 10 to 60% of itself."}, "notes": ["Our DFT code projects the states on free atoms' orbitals, made orthogonal by Löwdin's method, and our own script averages over energy, so counts and shares are approximate.", "A shell's centre is the mean energy of the middle 80% of its filled states, over all its element's atoms, and its marks are the means around their 10% and 90% points. Its count includes its share of the bonds, so a formally empty shell has one too.", "What a shell has below the lowest energy that is counted, as in the 2s bands of N, O and F, is left out, so its count can be short.", "Energies are from the Fermi level, and states are counted down to −12 eV. A shell may have gaps between its marks, so its centre is a mean and needn't be a level. Weight in a distant band can pull a mark far out, and the centre too.", "The U lowers the filled states of the shell that it acts on and raises the empty ones, so these figures depend on its size.", "Densities of states are of both spins, and are converged to about 5%, except beside narrow peaks and in dips. Those at the Fermi level are averaged over about 0.1 eV, so beside a steep edge they take in its tail.", "The rest of the states lies in shells that aren't named, such as most elements' outer s, or in no orbital, as between the atoms. Most metals' empty p shells aren't projected on, so their neighbours' counts and shares take in part of that weight.", "These states are calculated without spin–orbit coupling, which would split Ta 5d.", "The remaining notes are on the crystal's structure and ground state.", "r²SCAN+U can choose the wrong magnetic order, or give one to a crystal that really has none."], "caution": "The crystal's structure or ground state is in some doubt; see the notes after the results.", "structure": {"cell": {"a": 11.785, "b": 5.594, "c": 6.901}, "sites": [["Cr", "4c", 0.1541, 0.25, 0.4651], ["Ta", "4c", 0.4418, 0.25, 0.6578], ["O", "4a", 0, 0, 0], ["O", "4c", 0.0753, 0.25, 0.6733], ["O", "4c", 0.2943, 0.25, 0.5292], ["O", "8d", 0.1256, -0.0009, 0.3458]], "relaxed_in": "r²SCAN+U (U = 1 eV on Cr)", "starting_structure": "a guess, made by putting other elements into another crystal's structure, and relaxing or resizing it with learned potentials"}, "values": {"filled_shells": {"Cr 3d": {"electrons_per_atom": 3.9, "centre_eV": -5.04, "lower_mark_eV": -6.8, "upper_mark_eV": -1.4}, "Ta 5d": {"electrons_per_atom": 2.3, "centre_eV": -5.4, "lower_mark_eV": -7.1, "upper_mark_eV": -3.0}, "O 2p": {"electrons_per_atom": 4.8, "centre_eV": -4.18, "lower_mark_eV": -6.6, "upper_mark_eV": -2.2}}, "states_at_the_fermi_level_per_eV_per_atom": 0.16, "mean_states_per_eV_per_atom_in_ranges_from_the_fermi_level": {"−1.5 to 0 eV": 0.095, "−0.3 to 0 eV": 0.33, "0 to 0.3 eV": 0.12, "0 to 1.5 eV": 0.15}, "shares_at_the_fermi_level_percent": {"O 2p": 46, "Cr 3d": 45, "Ta 5d": 6, "the rest": 4}, "states_at_the_fermi_level_per_eV_per_atom_of_its_element": {"Cr 3d": 0.49, "Ta 5d": 0.061, "O 2p": 0.1}}, "ground_state": {"method": "r²SCAN+U", "program": "our DFT code", "energy_above_hull_meV_per_atom": 74, "magnetic_order": "ferromagnetic"}, "notes_on_the_results": {"notes": ["Within 1.5 eV of the Fermi level the density of states, per eV and atom and averaged over about 0.1 eV, is highest (0.37) at −0.20 eV. It stays above half of that from −0.42 to −0.03 eV. Unaveraged, it is under 0.002, as in a gap or a very light band, from about −1.77 to −0.77 eV.", "The remaining notes are on the crystal's structure and ground state.", "The electrons with a U may settle in several states, and this is the lowest that a search found in this cell.", "The ground state's Fermi level lies about 0.8 eV above a gap of about 1.0 eV, with 4 electrons between them for every 28 atoms.", "The crystal comes out as a metal with its U, which suits insulators: a U favours moments, and an order of charges or orbitals that would open a gap can be missed."]}, "run_times": {"this_property": ["Our DFT code, r²SCAN+U single point with density of states (28 atoms, 105 k-points, 720-point k-mesh for the density of states, spin-polarised): 4.9 min on 16 vCPUs (AMD EPYC)."]}}